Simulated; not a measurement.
{"formula": "Ce2O3", "space_group": "P-3m1", "property": "relaxed structure and ground state", "method": {"name": "PBE", "program": "VASP 6.6.1", "in_general": "The crystal is relaxed with density functional theory in VASP, a plane-wave PAW code, using PBE, a GGA functional, with spin. DFT starts from a learned potential's guess (PET-MAD or PET-OMat) where that lies near the starting structure, and from the starting structure too where the guess goes far. A few collinear magnetic orders are tried wherever a moment survives, and the relaxation keeps the starting symmetry unless such an order lowers it. All this is at 0 K, for perfectly ordered crystals, without zero-point energy, spin–orbit coupling, a Hubbard U or long-range dispersion forces. VASP gives the energies, forces and stresses, and our own optimiser moves the atoms and the cell, with the stress corrected for the finite cutoff.", "caveats": ["The ground state's runs didn't search the filling of the open d or f shell, so a state of lower energy, perhaps with a gap, may have been missed.", "A structure of 1926 has it in P321. This is the accepted one, in P-3m1."]}, "notes": ["Ce's 4f electrons are in the valence. Functionals often place such levels poorly, and we haven't tested PBE on them."], "values": {"volume_Å3_per_atom": 15.49, "density_g_per_cm3": 7.04, "formation_energy_eV_per_atom": -3.276, "band_gap_eV": 0.0, "magnetic_order": "ferromagnetic", "net_spin_moment_μB_per_formula_unit": 2.0, "largest_atomic_spin_moment_μB": 0.81}, "structure": {"cell": {"a": 3.836, "c": 6.079}, "sites": [["Ce", "2d", "1/3", "2/3", 0.2456], ["O", "1a", 0, 0, 0], ["O", "2d", "1/3", "2/3", 0.6432]], "relaxed_in": "PBE", "starting_structure": "a calculated one from the Materials Project", "before_relaxation": {"space_group": "P-3m1", "cell": {"a": 3.871, "c": 5.896}, "sites": [["Ce", "2d", "1/3", "2/3", 0.2387], ["O", "1a", 0, 0, 0], ["O", "2d", "1/3", "2/3", 0.6489]]}}, "notes_on_the_results": {"notes": ["Relaxed Ce₂O₃: space group P-3m1, 5 atoms in the primitive cell, 15.49 Å³ per atom, 7.04 g/cm³", "Neighbours: Ce has 7 O (3 at 2.32, 1 at 2.42 and 3 at 2.67 Å). O1 has 6 Ce at 2.67 Å. O2 has 4 Ce (3 at 2.32 and 1 at 2.42 Å). The shortest Ce–Ce distance is 3.72 Å.", "Formation energy: −3.276 eV per atom, from fcc Ce (space group Fm-3m) and O₂ molecules.", "Magnetism: ferromagnetic, with a net moment of 2.00 μB per formula unit (μ₀M = 0.301 T). The pairs that O bridges at over 140° are Ce–O–Ce at 5.34 Å (180°). The moments within atomic spheres, whose radii are about 0.4 of each atom's shortest bond and so grow with it, are Ce 0.81, O1 −0.03 μB.", "This is the lowest state found from 13 collinear starts. On the structure relaxed from parallel spins, rougher runs with fewer k-points give the states these energies in meV per Ce, by the share of Ce–Ce pairs that are opposed: parallel, 0; none at 3.72 Å, all at 3.80 Å and none at 5.34 Å, +29; all at 3.72 Å, none at 3.80 Å and all at 5.34 Å, +49; 2/3 at 3.72 Å, 2/3 at 3.80 Å and none at 5.34 Å, +54. With each relaxed and with the full k-points, the best other state lies 26 meV per Ce higher. The list leaves out further states, from +56 up.", "Band gap (PBE): none, so it is a metal. The density of states at the Fermi level, averaged over about 0.1 eV, is 1.99 per eV per atom. Its spin polarisation is 100%, in favour of the majority spin. It is a half-metal: the minority spin has a gap of 3.73 eV, with the Fermi level 3.44 eV above the gap's lower edge."]}, "run_times": {"this_calculation": ["VASP, PBE single point, 19 runs: from 13 s (5 atoms, 240 k-points, light settings) to 3.0 min (10 atoms, 432 k-points, spin-polarised) on 16 vCPUs, summing to 20 min.", "The learned potential PET-OMat, finite-difference Hessian to precondition DFT's relaxation, 2 runs: 9 s (5 atoms) and 11 s (10 atoms) on 4 vCPUs (Intel Xeon).", "VASP, PBE relaxation, 2 runs (spin-polarised, 3 steps): 69 s (5 atoms, 288 k-points) and 2.7 min (10 atoms, 144 k-points) on 16 vCPUs (Intel Xeon).", "VASP, PBE single point with band energies (5 atoms, 864 k-points, bands at 243 k-points, spin-polarised): 97 s on 16 vCPUs (Intel Xeon).", "Together these used 6.8 vCPU-hours."]}}